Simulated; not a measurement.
{"formula": "MgZr3PdPt2In2", "space_group": "Amm2", "property": "orbital make-up of the electronic states", "method": {"name": "r²SCAN, with Löwdin's projections of the states", "program": "our DFT code", "known_error": "In our tests on 61 crystals, our DFT code and VASP agreed within 0.05 eV on a centre and 1 point on a share nine times in ten, but another choice of orbitals often changes a share by 10 to 60% of itself, and typically moves a centre by 0.1 eV, or by 0.3 for an early metal's d and 0.7 for a metal's p."}, "notes": ["Our DFT code projects the states on free atoms' orbitals, made orthogonal by Löwdin's method, and our own script averages over energy, so counts and shares are approximate.", "A shell's centre is the mean energy of the middle 80% of its filled states, over all its element's atoms, and its marks are the means around their 10% and 90% points. Its count includes its share of the bonds, so a formally empty shell has one too.", "Energies are from the Fermi level, and states are counted down to −12 eV, or −17 for Zr 4d, In 5s and In 5p. A shell may have gaps between its marks, so its centre is a mean and needn't be a level. Weight in a distant band can pull a mark far out, and the centre too.", "Densities of states are of both spins, and are converged to about 5%, except beside narrow peaks and in dips. Those at the Fermi level are averaged over about 0.1 eV, so beside a steep edge they take in its tail.", "The rest of the states lies in shells that aren't named, such as most elements' outer s, or in no orbital, as between the atoms. Most metals' empty p shells aren't projected on, so their neighbours' counts and shares take in part of that weight.", "These states are calculated without spin–orbit coupling, which would split In 5p and Pt 5d."], "values": {"filled_shells": {"Zr 4d": {"electrons_per_atom": 3.0, "centre_eV": -2.37, "lower_mark_eV": -5.2, "upper_mark_eV": -0.3}, "Pd 4d": {"electrons_per_atom": 9.3, "centre_eV": -3.64, "lower_mark_eV": -4.7, "upper_mark_eV": -2.4}, "Pt 5d": {"electrons_per_atom": 8.9, "centre_eV": -3.94, "lower_mark_eV": -4.8, "upper_mark_eV": -2.7}, "In 5s": {"electrons_per_atom": 1.2, "centre_eV": -6.29, "lower_mark_eV": -8.3, "upper_mark_eV": -2.1}, "In 5p": {"electrons_per_atom": 2.5, "centre_eV": -2.88, "lower_mark_eV": -6.1, "upper_mark_eV": -0.5}}, "states_at_the_fermi_level_per_eV_per_atom": 0.42, "mean_states_per_eV_per_atom_in_ranges_from_the_fermi_level": {"−1.5 to 0 eV": 0.6, "−0.3 to 0 eV": 0.57, "0 to 0.3 eV": 0.31, "0 to 1.5 eV": 0.65}, "shares_at_the_fermi_level_percent": {"Zr 4d": 55, "In 5p": 16, "Pt 5d": 8, "Pd 4d": 3, "In 5s": 1, "the rest": 17}, "states_at_the_fermi_level_per_eV_per_atom_of_its_element": {"Zr 4d": 0.68, "Pd 4d": 0.12, "Pt 5d": 0.15, "In 5s": 0.024, "In 5p": 0.3}}, "structure": {"cell": {"a": 3.575, "b": 13.133, "c": 7.392}, "sites": [["Mg", "2a", 0, 0, 0], ["Zr", "2b", 0.5, 0, 0.3338], ["Zr", "4e", 0.5, 0.1997, 0.9545], ["Pd", "2b", 0.5, 0, 0.7464], ["Pt", "4d", 0, 0.1629, 0.2378], ["In", "4d", 0, 0.1329, 0.6154]], "relaxed_in": "r²SCAN", "starting_structure": "a calculated one from the Open Quantum Materials Database"}, "ground_state": {"method": "r²SCAN", "program": "our DFT code", "energy_above_hull_meV_per_atom": 21, "magnetic_order": "none"}, "notes_on_the_results": {"notes": ["Within 1.5 eV of the Fermi level the density of states, per eV and atom and averaged over about 0.1 eV, is highest (0.96) at +1.00 eV. Within 1.5 eV of the Fermi level it is lowest (0.28) at +0.20 eV."]}, "run_times": {"this_property": ["Our DFT code, r²SCAN single point with density of states (9 atoms, 360 k-points, 1,800-point k-mesh for the density of states): 43 s on 16 vCPUs (AMD EPYC)."]}}